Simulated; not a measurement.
{"formula": "Ca2Mg5Si8O22F2", "space_group": "C2/m", "property": "Bader charges", "method": {"name": "r²SCAN, with Bader's analysis of the density", "program": "our DFT code", "known_error": "In our tests on over 100 crystals, our DFT code's and VASP's mean charges of an element differed by 0.01 e in the median, and by about 0.3 e at most, in perchlorates, where our DFT code's match a calculation with all the electrons."}, "notes": ["A Bader charge is not an oxidation state: in a salt it's usually smaller, and in an alloy it also counts how the atoms share the space.", "Our own script averages the atoms' charges, and gives any maximum of the density on a bond between two like atoms of a non-metal or metalloid to those atoms.", "The remaining notes are on the crystal's structure and ground state.", "The gap in r²SCAN is typically 20 to 30% too narrow, by our tests."], "structure": {"cell": {"a": 9.82, "b": 17.998, "c": 5.268, "beta": 104.65}, "sites": [["Ca", "4g", 0, 0.2779, 0], ["Mg", "2c", 0, 0, 0.5], ["Mg", "4g", 0, 0.0883, 0], ["Mg", "4h", 0, 0.1762, 0.5], ["Si", "8j", 0.2111, 0.3289, 0.6957], ["Si", "8j", 0.218, 0.4163, 0.2029], ["O", "4i", 0.3405, 0, 0.7926], ["O", "8j", 0.1124, 0.0848, 0.718], ["O", "8j", 0.1185, 0.1698, 0.2244], ["O", "8j", 0.1354, 0.2512, 0.7081], ["O", "8j", 0.1527, 0.3647, 0.3989], ["O", "8j", 0.1551, 0.3807, 0.9117], ["F", "4i", 0.1017, 0, 0.2121]], "relaxed_in": "r²SCAN", "starting_structure": "a measured one from the Crystallography Open Database"}, "values": {"mean_charges_e": {"Ca": 1.64, "Mg": 1.77, "Si": 3.33, "O": -1.68, "F": -0.91}, "mean_basin_volumes_Å3": {"Ca": 11.7, "Mg": 4.5, "Si": 2.8, "O": 15.6, "F": 15.0}}, "ground_state": {"method": "r²SCAN", "program": "our DFT code", "energy_above_hull_meV_per_atom": 0, "magnetic_order": "none"}, "notes_on_the_results": {"notes": ["The basins leave out 2% of the cell, where the density is under 0.001 electrons per bohr³."]}, "run_times": {"this_property": ["Our DFT code, r²SCAN single point with Bader charges (39 atoms, 105 k-points): 27 s on 16 vCPUs (AMD EPYC)."]}}